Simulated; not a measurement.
{"formula": "La2RhGa4Sn2", "space_group": "I4/mmm", "property": "Bader charges", "method": {"name": "r²SCAN, with Bader's analysis of the density", "program": "our DFT code", "known_error": "In our tests on over 100 crystals, our DFT code's and VASP's mean charges of an element differed by 0.01 e in the median, and by about 0.3 e at most, in perchlorates, where our DFT code's match a calculation with all the electrons."}, "notes": ["A Bader charge is not an oxidation state: in a salt it's usually smaller, and in an alloy it also counts how the atoms share the space.", "Our own script averages the atoms' charges, and gives any maximum of the density on a bond between two like atoms of a non-metal or metalloid to those atoms.", "Electrons between the atoms, as in an electride, count as an atom's unless the density has a maximum there.", "The values leave out spin–orbit coupling."], "values": {"mean_charges_e": {"La": 1.35, "Rh": -0.79, "Ga": -0.27, "Sn": -0.42}, "mean_basin_volumes_Å3": {"La": 22.9, "Rh": 20.9, "Ga": 20.1, "Sn": 25.2}}, "structure": {"cell": {"a": 6.529, "c": 9.263}, "sites": [["La", "4d", 0, 0.5, 0.25], ["Rh", "2a", 0, 0, 0], ["Ga", "8h", 0.2755, 0.2755, 0], ["Sn", "4e", 0, 0, 0.2869]], "relaxed_in": "r²SCAN", "starting_structure": "a calculated one from the Alexandria database"}, "ground_state": {"method": "r²SCAN", "program": "our DFT code", "energy_above_hull_meV_per_atom": 79, "magnetic_order": "none"}, "run_times": {"this_property": ["Our DFT code, r²SCAN single point with Bader charges (9 atoms, 432 k-points): 15 s on 4 vCPUs (AMD EPYC)."]}}